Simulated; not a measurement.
{"formula": "Pd3ScO6", "space_group": "Cmmm", "property": "plasma frequency and Fermi velocity", "method": {"name": "r²SCAN", "program": "The DFT code and BoltzTraP2 26.3.1", "known_error": "In our tests on 28 metals, its plasma frequencies missed the measured ones by 13% in the median and were mostly too high, most of all in the magnets Fe and FeSn, at 1.7 and 2.6 times the measured."}, "notes": ["BoltzTraP2 interpolated the bands from 1275 irreducible k-points. The sums over the Fermi surface are at 300 K, without spin–orbit coupling. The plasma frequency is Drude's, unscreened. All electrons are taken to have one mean free path λ, which isn't calculated. Correlations that make electrons heavier are left out.", "These are the figures of the magnetic order that is given, and can change much with that order.", "The remaining notes are on the crystal's structure and ground state.", "Without a U, r²SCAN can turn an insulating oxide or halide with moments into a metal.", "r²SCAN can give a metal moments that are too large, or that the real one lacks, and can choose the wrong order."], "caution": "The crystal's structure or ground state is in some doubt; see the notes after the results.", "structure": {"cell": {"a": 6.932, "b": 9.877, "c": 3.325}, "sites": [["Pd", "2a", 0, 0, 0], ["Pd", "4f", 0.25, 0.25, 0.5], ["Sc", "2b", 0.5, 0, 0], ["O", "4j", 0, 0.3561, 0.5], ["O", "8p", 0.2166, 0.1269, 0]], "relaxed_in": "r²SCAN", "starting_structure": "a calculated one from the Alexandria database"}, "values": {"plasma_frequency_eV": 1.86, "rms_fermi_velocity_1e5_m_per_s": 2.33, "resistivity_times_mean_free_path_1e-16_ohm_m2": 40.9, "lowest_plasma_frequency_eV": 0.98, "highest_plasma_frequency_eV": 2.69, "resistivity_times_mean_free_path_along_best_axis_1e-16_ohm_m2": 23.1, "resistivity_times_mean_free_path_along_worst_axis_1e-16_ohm_m2": 109}, "ground_state": {"method": "r²SCAN", "program": "dft", "energy_above_hull_meV_per_atom": 41, "magnetic_order": "antiferromagnetic", "kind_of_order_is_decided_in_this_method": false}, "notes_on_the_results": {"notes": ["The plasma frequency is 2.69 eV along c, 1.48 along b and 0.98 along a, with a root mean square of 1.86. On their own k-mesh, these sums have 0.28 states per eV and atom at the Fermi level.", "The resistivity times λ is 23.1 × 10⁻¹⁶ Ω m² along c, 48.0 along b and 109 along a, with a harmonic mean of 40.9.", "The remaining notes are on the crystal's structure and ground state.", "The magnetic order is undecided, since the lowest states are too close to rank with confidence."]}, "run_times": {"this_property": ["r²SCAN single point with band energies, 6 runs (10 atoms, 768 k-points, spin-polarised): from 17 s (bands at 540 k-points) to 28 s (bands at 637 k-points) on 16 vCPUs (AMD EPYC), summing to 2.5 min.", "BoltzTraP2, band interpolation and Boltzmann transport, 3 runs (10 atoms, 6 bands): from 3 s (192 irreducible k-points) to 10 s (1,275 irreducible k-points) on 4 vCPUs (AMD EPYC), summing to 17 s.", "Together these used 40 vCPU-minutes."]}}